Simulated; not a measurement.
{"film": "amorphous In–Ga–Zn oxide (In:Ga:Zn = 1:4:1)", "defect": "an oxygen vacancy", "method": "Plane-wave PAW DFT in VASP 6.6.1, with the potentials In_d, Ga_d_GW, Zn, O and H, at 450 eV, in a periodic amorphous cell of about 72 metal atoms, made self-consistent at the one k-point (¼, ¼, ¼). Each run begins with a rough one in PBEsol, which in a charged cell gives a BRMIX warning, as it starts from neutral atoms. Every run is a single point at a structure that r²SCAN relaxed in our DFT code, in a cell that a learned potential had quenched. A defect's structure is a minimum from a search about one site. It needn't be the lowest there, nor its charge the stable one. The cell has one defect for about 100 O, and a uniform background cancels any charge. Its O are matched to the perfect film's by the least movement, which also names any vacant site, and a distance from the defect is from the nearest of that site and its H. The O K edge is the absorption of X-rays by one O's 1s electron, in the dipole approximation, as the mean of three polarisations. The cell is made self-consistent, without spin, with a whole 1s electron or half of one taken from that O and from the cell, in the meta-GGA r²SCAN or LAK. With that density held, the empty levels are found at four special k-points. A line's energy is its level, plus the cost in total energy of the whole hole in the same functional, plus one constant for each method, which puts crystalline ZnO's highest peak at 537.6 eV, the median of seven published spectra, which span 1.1 eV. Lines are Gaussians, 1 eV wide at half height, and there are no vibrations or excitations of a second electron. Everything is for 528 to 548 eV. The edge is where the cross-section first reaches 0.25 Mb, the mean energy is weighted by it, and a peak is a maximum that stands out by 3% of the highest. An initial-state shift is the depth of r²SCAN's 1s level with no hole, less the mean in the perfect cell. For that, the levels of the half of the atoms that lie furthest from the defect are aligned with the perfect cell's. The O is the hydroxyl's, or at a vacancy the one within 4 Å whose level the vacancy changes most, up or down. It's compared with the O at the same site of the perfect film. A film's spectrum would be the mean over all its O. In, Ga and Zn count as bonded to O within 2.65, 2.35 and 2.5 Å, and to H within 2.45, 2.2 and 2.25, and H to O within 1.3.", "film's_making": "The film is modelled by 8 cubic, periodic and stoichiometric cells of 174 atoms, with no surface and no hydrogen of their own. A learned potential cooled each from a melt, at 10 K/ps from 1,900 to 700 K, at no pressure. r²SCAN relaxed the cells to zero pressure, though a cube keeps a shear stress of about 1 GPa, and aged them: it put a vacancy (neutral, and +2) or a proton at each O, or a hydride beside each metal atom, relaxed, undid that and relaxed again, and kept any form that was over 0.04 eV lower with no O–O or metal–metal bond. A wider search can still find lower ones. A sputtered or ALD film isn't made so, and its structure may differ.", "known_errors": "At three sites in r²SCAN with a whole hole, a 3×3×3 mesh in place of the four k-points changed the cross-section by 1% on average, and moved the edge and peaks by at most 0.1 eV, though a faint peak can come or go. No larger cell was tried, and no second code has repeated a spectrum.", "lab_check": "Six measured peaks of crystalline β-Ga₂O₃, In₂O₃ and Mg(OH)₂ were compared with our nearest ones. On the scale that we had fixed beforehand, from the highest peaks of ZnO and MgO, r²SCAN's with a whole hole were 1.0 eV off on average, or 30% of the peaks' spacing, which misses our bar of 15%. That matched different peaks of MgO, so after seeing the spectra we set the scale here on ZnO alone. On it the miss is 0.5 eV (15%) with a whole hole in either functional, which is no fresh test. Half a hole does as well on the oxides, but gives no separate first peak in the hydroxide. The heights weren't checked, and we found no measured spectrum of a film like these or of a defect.", "series": "O K edges: oxygen vacancies in amorphous In–Ga–Zn oxide (In:Ga:Zn = 1:4:1)", "cell": {"name": "cell 2, site 112", "atoms_with_no_defect": "In12 Ga48 Zn12 O102", "side_Å": 12.82, "film's_density_g/cm³": 5.53}, "charge": "0", "metals_about_the_vacant_site_in_the_perfect_film": "Ga3", "atoms_within_4_Å_of_the_defect_or_described_below,_by_their_numbers_in_this_cell,_xyz_in_Å": "the vacant site: 0.00 0.00 0.00; Ga 22: -0.53 -0.48 1.32; Ga 19: 0.80 1.28 -0.67; Ga 53: -1.33 -0.84 -1.62; O 98: -0.80 0.87 -2.08; O 86: -1.47 -1.93 -0.14; O 120: 2.41 0.89 0.36; O 151: 0.37 0.69 2.80; O 125: -2.38 -0.21 1.74; O 128: 0.36 2.99 0.07; O 164: 0.12 -2.04 -2.33; Zn 61: -0.23 2.41 1.98; Ga 38: 2.97 -0.96 0.17; O 145: -0.40 -2.10 2.37; O 123: -3.14 0.11 -0.76; O 104: 2.65 -1.15 -1.63; O 122: 1.63 1.71 -2.36; Zn 62: 2.35 0.91 2.39; O 94: -2.11 2.56 1.41; O 124: 2.58 -1.10 2.28; Ga 12: -3.37 -1.39 0.55; Ga 25: -3.21 1.82 0.18; In 7: -0.57 -3.64 -1.18; Zn 64: 0.40 0.81 -3.80", "O": "atom 86", "is": "the most changed O within 4 Å", "neighbours_(and_how_many_O_each_metal_has)": "Ga at 1.84 Å (5 O), Ga at 2.09 Å (6 O), In at 2.20 Å (5 O), Ga at 2.25 Å (4 O)", "from_the_defect_Å": 2.43, "in_the_perfect_film": "Ga at 1.90 Å (6 O), Ga at 2.00 Å (6 O), In at 2.14 Å (5 O)", "moved_from_there_Å": 0.18, "initial-state_shift_in_r²SCAN_eV": 0.07, "of_which_the_change_from_the_perfect_film_eV": 0.55, "absorption_in_the_perfect_film": {"cross-section_in_Mb_at_every_0.5_eV_from_528_eV": {"r²SCAN, whole hole": "0.00 0.00 0.00 0.00 0.00 0.02 0.06 0.12 0.26 0.39 0.49 0.61 0.78 0.95 0.99 0.85 0.66 0.50 0.48 0.57 0.72 0.89 1.03 1.04 0.98 0.93 0.84 0.68 0.55 0.48 0.43 0.37 0.34 0.37 0.38 0.34 0.28 0.24 0.22 0.22 0.25", "r²SCAN, half a hole": "0.00 0.00 0.00 0.00 0.01 0.04 0.08 0.17 0.29 0.40 0.46 0.55 0.73 0.88 0.97 0.93 0.70 0.54 0.54 0.59 0.70 0.92 1.13 1.19 1.22 1.21 1.09 0.91 0.80 0.73 0.63 0.50 0.49 0.52 0.49 0.41 0.33 0.28 0.26 0.28 0.32", "LAK, whole hole": "0.00 0.00 0.00 0.00 0.00 0.02 0.07 0.13 0.26 0.38 0.47 0.59 0.74 0.90 0.95 0.84 0.67 0.50 0.46 0.53 0.64 0.82 0.98 1.00 0.94 0.90 0.83 0.68 0.54 0.48 0.44 0.38 0.34 0.36 0.37 0.33 0.28 0.24 0.23 0.23 0.26"}, "peaks_in_eV_(and_Mb)": {"r²SCAN, whole hole": "534.8 (0.99), 539.3 (1.05), 544.8 (0.38)", "r²SCAN, half a hole": "535.1 (0.98), 540.2 (1.22), 544.6 (0.52)", "LAK, whole hole": "534.9 (0.95), 539.3 (1.01), 544.8 (0.38)"}, "edge_eV": {"r²SCAN, whole hole": 531.97, "r²SCAN, half a hole": 531.84, "LAK, whole hole": 531.96}, "mean_energy_eV": {"r²SCAN, whole hole": 538.81, "r²SCAN, half a hole": 539.22, "LAK, whole hole": 538.85}}, "absorption_with_the_defect": {"cross-section_in_Mb_at_every_0.5_eV_from_528_eV": {"r²SCAN, whole hole": "0.00 0.00 0.00 0.00 0.00 0.01 0.06 0.17 0.31 0.51 0.76 0.93 0.74 0.67 0.83 0.88 0.77 0.65 0.56 0.54 0.60 0.70 0.86 0.98 0.94 0.81 0.65 0.55 0.47 0.41 0.38 0.37 0.37 0.37 0.39 0.40 0.37 0.35 0.32 0.28 0.27", "r²SCAN, half a hole": "0.00 0.00 0.00 0.00 0.01 0.05 0.11 0.21 0.37 0.51 0.69 0.87 0.84 0.80 0.90 0.93 0.83 0.71 0.62 0.63 0.67 0.77 0.96 1.15 1.22 1.05 0.84 0.71 0.61 0.55 0.52 0.48 0.45 0.47 0.48 0.46 0.43 0.42 0.37 0.33 0.34", "LAK, whole hole": "0.00 0.00 0.00 0.00 0.00 0.01 0.08 0.18 0.32 0.50 0.74 0.89 0.70 0.63 0.79 0.85 0.77 0.65 0.54 0.52 0.56 0.64 0.80 0.93 0.91 0.79 0.65 0.54 0.47 0.41 0.38 0.37 0.36 0.36 0.38 0.38 0.36 0.35 0.32 0.29 0.27"}, "peaks_in_eV_(and_Mb)": {"r²SCAN, whole hole": "533.4 (0.93), 535.4 (0.88), 539.6 (0.99), 545.3 (0.40)", "r²SCAN, half a hole": "533.6 (0.88), 535.3 (0.94), 539.9 (1.22)", "LAK, whole hole": "533.4 (0.89), 535.4 (0.85), 539.6 (0.94), 545.2 (0.39)"}, "edge_eV": {"r²SCAN, whole hole": 531.82, "r²SCAN, half a hole": 531.63, "LAK, whole hole": 531.79}, "mean_energy_eV": {"r²SCAN, whole hole": 538.73, "r²SCAN, half a hole": 538.96, "LAK, whole hole": 538.75}}, "change_from_the_perfect_film_eV": {"edge": {"r²SCAN, whole hole": -0.15, "r²SCAN, half a hole": -0.21, "LAK, whole hole": -0.17}, "mean energy": {"r²SCAN, whole hole": -0.08, "r²SCAN, half a hole": -0.26, "LAK, whole hole": -0.1}}, "run_times": ["r²SCAN ground state, with core levels and field gradients, in VASP, 2 runs (173 to 174 atoms): 582 to 726 s each on 16 vCPUs (AMD EPYC, Intel Xeon).", "r²SCAN single point with a core hole, and its absorption at that density, in VASP, 2 runs (173 to 174 atoms): 2,081 to 2,519 s each on 16 vCPUs (AMD EPYC, Intel Xeon).", "r²SCAN single point with half a core hole, and its absorption at that density, in VASP, 2 runs (173 to 174 atoms): 2,173 to 2,301 s each on 16 vCPUs (AMD EPYC, Intel Xeon).", "LAK single point with a core hole, and its absorption at that density, in VASP, 2 runs (173 to 174 atoms): 2,802 to 3,246 s each on 16 vCPUs (AMD EPYC).", "LAK ground state, with core levels and field gradients, in VASP, 2 runs (173 to 174 atoms): 638 to 1,434 s each on 16 vCPUs (AMD EPYC)."]}